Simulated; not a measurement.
{"formula": "CrP2O7", "space_group": "P2_1/c", "property": "magnetic ground state among collinear orders", "method": {"name": "r²SCAN+U (U = 1 eV on Cr)", "program": "dft", "known_error": "On oxides and halides with a U in our tests, it told rightly whether a magnet has a net moment or is an antiferromagnet in 158 of 184, missed measured ordered moments by 0.3 μB on average, and gave an order to 10 of 11 that really have none. Its competing phases and elements may have used any of our builds. Put on one zero, their energies agreed within 0.13 meV per atom in nine of ten, but about one magnetic run in fifty ended in another state."}, "notes": ["The moments are spins alone, and a site's is that within a sphere whose radius is about 0.4 of its atom's shortest bond."], "caution": "Some of these results are doubtful; see the notes after them.", "values": {"magnetic_order": "ferromagnetic", "kind_of_order_is_decided_in_this_method": false, "net_moment_μB_per_formula_unit": 2.0, "magnetisation_T": 0.19, "site_moments_μB": {"Cr": 1.75}, "list_of_orders": [{"order": "parallel spins", "energy_meV_per_magnetic_atom": 0}, {"order": "spins opposed in none of the Cr–Cr pairs at 4.83 Å, none at 4.85 Å, none at 4.86 Å and all at 6.48 Å", "energy_meV_per_magnetic_atom": 0.7}, {"order": "spins opposed in half of the Cr–Cr pairs at 4.83 Å, half at 4.85 Å, 1/6 at 4.86 Å and half at 6.48 Å", "energy_meV_per_magnetic_atom": 2.9}, {"order": "spins opposed in none of the Cr–Cr pairs at 4.83 Å, all at 4.85 Å, 2/3 at 4.86 Å and half at 6.48 Å", "energy_meV_per_magnetic_atom": 4.6}, {"order": "spins opposed in all of the Cr–Cr pairs at 4.83 Å, all at 4.85 Å, 1/3 at 4.86 Å and none at 6.48 Å", "energy_meV_per_magnetic_atom": 5.8}]}, "structure": {"cell": {"a": 8.388, "b": 4.864, "c": 13.454, "beta": 114.42}, "sites": [["Cr", "4e", 0.2434, 0.252, 0.4881], ["P", "4e", 0.1719, 0.7475, 0.6188], ["P", "4e", 0.3395, 0.7487, 0.8717], ["O", "4e", -0.0086, 0.6466, 0.1003], ["O", "4e", 0.168, 0.0501, 0.0836], ["O", "4e", 0.2705, 0.5681, 0.0725], ["O", "4e", 0.2156, 0.5654, 0.3974], ["O", "4e", 0.3243, 0.0521, 0.3966], ["O", "4e", 0.2884, 0.7381, 0.2453], ["O", "4e", 0.4739, 0.1426, 0.0792]], "relaxed_in": "r²SCAN+U (U = 1 eV on Cr)", "starting_structure": "a calculated one from the Materials Project"}, "ground_state": {"method": "r²SCAN+U", "program": "dft", "energy_above_hull_meV_per_atom": 30}, "notes_on_the_results": {"notes": ["By their coarse meshes of k-points, the list's energies can be several meV off.", "The crystal's relaxation moved far from the starting structure.", "Another structure of this formula, one from the Materials Project in space group P2_1, lies 6 meV per atom below the crystal.", "The magnetic order is undecided, since the lowest states are too close to rank with confidence. One of them has opposed spins and no net moment, and the values are for another.", "This is the lowest state found from 33 collinear starts. The list's distances and energies, per Cr, are from rougher runs with fewer k-points, on one structure close to the final one. With the two compared states relaxed and with the full k-points, the best other state lies 0.7 meV per Cr higher. The gap depends on the order: in r²SCAN+U and on the same k-points, another state, with opposed spins and no net moment, has a gap that is 0.11 eV wider. The list leaves out further states, from +5.0 up.", "Parallel spins gain 8.4 meV per Cr in another structure, to which an opposed order led, and the comparison allows for that.", "The electrons with a U may settle in several states, and this is the lowest that a search found in this cell.", "In our tests on oxides of tetravalent or pentavalent Cr, so narrow a gap in r²SCAN with a U was typically a quarter of HSE06's. So it may be several times too narrow, though the only one that we could set against measurement was too wide."]}}